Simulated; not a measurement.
{"formula": "Ga4As3P", "space_group": "P-43m", "property": "barrier to an ion's migration", "of": {"ion": "Ga", "charge": 3, "mechanism": "vacancy", "path": "the easiest"}, "method": {"name": "r²SCAN in a supercell, on paths from nudged elastic bands in the learned potential PET-MAD", "program": "The DFT code, with UPET 0.3.1 and ASE 3.30 for the paths"}, "notes": ["The barrier is the least energy, above the lowest form of one isolated vacancy, at which the hops that were found join into an endless path. The energy to make the vacancy, its binding to other defects, and zero-point motion are left out.", "The potential's own values come from structures that the learned potential PET-MAD relaxed and DFT didn't. The potential was trained on r²SCAN, and has no notion of charge.", "The limiting hop is that of DFT's path, and needn't be the one that sets the potential's own barrier.", "Fixed settings of the search for hops, unless a run says otherwise: BFGS relaxes the defect's forms to 0.015 eV/Å or for 150 steps, whichever comes first. A band starts with 5 to 9 images between its ends, and has springs of 1 eV/Å² and the improved tangent. FIRE moves it to 0.3 eV/Å or for 25 steps, and then, with its top image climbing and looser limits for the others, to 0.04 eV/Å or for 80 steps. A band that passes a resting place is split there. A top image that hasn't settled is then moved on its own, by BFGS. A hop is given up if its ends relax to other places, if over 0.12 eV/Å is left on its top image, or if an atom jumps over 2.2 Å between images. In a larger cell BFGS relaxes each form and saddle to 0.01 eV/Å or for 110 steps, with a saddle kept from moving along its band. Any band still running 120 minutes into the search is stopped, and so is any relaxation at 180 minutes.", "Fixed settings of DFT's correction of a hop: it takes up to 10 quasi-Newton steps, which start from the potential's force constants and move no atom over 0.2 Å. They end once the next is predicted to change the energy by under 0.02 eV, or 0.06 after the last that is allowed, and that change is added. A saddle whose first forces reach 0.15 eV/Å (rms) is also tested by a step off it, if any step is left.", "The remaining notes are on the crystal's structure and ground state.", "The gap in r²SCAN is typically 20 to 30% too narrow, by our tests."], "caution": "Some of these results are doubtful; see the notes after them.", "structure": {"cell": {"a": 5.611}, "sites": [["Ga", "4e", 0.2457, 0.2457, 0.2457], ["As", "3c", 0, 0.5, 0.5], ["P", "1a", 0, 0, 0]], "relaxed_in": "r²SCAN", "starting_structure": "an ordered model of a disordered alloy, made by putting other elements into a structure from the Materials Project or the Crystallography Open Database and relaxing it with the learned potential PET-OMat"}, "values": {"barrier_eV": 1.92, "path_crosses_the_crystal": "in all three directions", "hops_calculated_in_DFT": [{"between": "two Ga sites", "length_Å": 3.9, "direction": "along ⟨110⟩", "saddle_above_the_lowest_form_eV": 1.89}, {"between": "two Ga sites", "length_Å": 4.04, "direction": "along ⟨110⟩", "saddle_above_the_lowest_form_eV": 1.92}, {"between": "two Ga sites", "length_Å": 3.97, "direction": "along ⟨110⟩", "saddle_above_the_lowest_form_eV": 2.08}], "neighbours_of_the_moving_ion": {"at_the_limiting_saddle": "3 As at 2.34 to 2.64 Å, 2 more As at 2.90 Å and 2 Ga at 3.28 Å", "nearest_other_atom_there": "As at 3.70 Å", "nearest_As_there_had_they_not_moved": "1.96 to 2.79 Å", "nearest_As_when_it_is_on_its_lattice_site": "3 at 2.44 Å"}, "by_the_learned_potential_alone": {"barrier_without_size_correction_eV": 1.75, "energies_along_the_limiting_hop_without_size_correction_eV": [0.0, 0.27, 1.2, 1.7, 1.64, 1.41, 0.92, 0.11, 0.0], "limiting_hop_bows_by_Å": 0.8}}, "ground_state": {"method": "r²SCAN", "program": "dft", "energy_above_hull_meV_per_atom": 5, "magnetic_order": "none"}, "notes_on_the_results": {"notes": ["The supercell has 64 atoms and repeats every 11.2 Å, with the crystal's lattice held. The vacancy is made by removing Ga³⁺, against a uniform background charge, so no polaron goes with it. A real vacancy may take a lower charge than that.", "The barrier isn't corrected for the strain between the defect and its periodic copies, which is often worth 0.1 eV. The potential's correction, from a cell of 256 atoms (19.4 Å), wasn't applied, since not every form and saddle could be followed into that cell. By a sum over point charges, the charge's interaction with its copies makes the barrier too high by about 1.3 eV divided by the static permittivity, which wasn't calculated.", "On the potential's vacancy and saddle, r²SCAN found forces of 0.32 eV/Å (rms). Relaxing them in r²SCAN moved atoms by up to 0.44 Å. That took 1 step for the vacancy and 10 steps for the saddle.", "In the supercell the potential has 1.75 eV for the saddle that limits its own easiest path, and on the same structures, with no atom moved, a second potential, PET-OMat, has 1.60 eV.", "The search follows a limited number of forms and hops, and can miss a lower path. Of 4 candidate hops, 3 were followed to a saddle."]}, "run_times": {"this_property": ["The learned potential PET-MAD, relaxations and nudged elastic bands for a vacancy's hops (63 atoms, at least 3 paths, minima and saddles relaxed again with 255 atoms): 3.4 min on 16 vCPUs (AMD EPYC).", "The learned potential PET-MAD, finite-difference Hessian to precondition DFT's steps, 4 runs (63 atoms): 34 to 52 s each on 4 vCPUs, summing to 3.1 min.", "r²SCAN single point, 23 runs (63 atoms, 1 k-point, charged cell): 25 to 72 s each on 4 vCPUs, summing to 18 min.", "Together these used 2.3 vCPU-hours."]}}